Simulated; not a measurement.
{"material": "amorphous Al₇₇Hf₁₇Sr₆ oxide", "nominal_atomic_percent": {"Al": 30.14, "Hf": 6.65, "O": 60.86, "Sr": 2.35}, "how_its_cells_were_made": "The learned potential PET-MAD-S 1.6 cooled 6 melts of about 100 atoms (starting temperature 3300 to 3500 K) at 73 to 77 K/ps, with its pressure corrected to DFT's, to 45% of their starting temperature, and then to 300 K in a few ps. VASP, in r²SCAN+rVV10 without spin, then relaxed each glass's atoms and volume at 0 K. Springs kept the hot anions from pairing. So fast a quench leaves more disorder than a real glass has, and the composition may really crystallise or unmix.", "cell": "Number 4 of 6. One cell's values scatter about the glass's.", "atoms_in_the_cell": {"Al": 30, "Hf": 7, "O": 61, "Sr": 2}, "structure": {"method": "A learned potential's quench, last relaxed in r²SCAN+rVV10 by our DFT code.", "cubic_cell_side_angstrom": 10.317, "positions_angstrom": {"Al": [[4.81, 1.9, 5.52], [3.68, 5.02, 1.18], [3.83, 3.05, 9.26], [1.96, 8.43, 7.85], [6.42, 1.97, 1.28], [1.22, 4.87, 10.19], [5.7, 4.78, 5.12], [5.08, 8.3, 7.29], [2.33, 0.84, 7.31], [4.11, 10.1, 9.66], [5.95, 7.15, 10.25], [9.85, 10.22, 4.95], [4.15, 7.17, 4.29], [2.91, 4.38, 4.58], [1.14, 3.36, 7.57], [7.66, 1.1, 3.99], [8.28, 3.3, 6.51], [0.69, 4.51, 2.78], [0.21, 2.64, 4.88], [1.97, 6.99, 2.14], [8.61, 4.65, 9.32], [7.94, 3.91, 3.4], [6.79, 6.92, 2.9], [4.54, 9.5, 2.08], [5.77, 9.34, 4.79], [10.23, 6.98, 8.45], [6.15, 5.4, 8.14], [6.59, 4.69, 0.94], [9.62, 0.86, 7.67], [8.02, 8.67, 7.28]], "Hf": [[7.37, 9.58, 0.47], [1.09, 9.86, 0.23], [3.13, 5.62, 7.3], [9.62, 2.23, 0.27], [6.39, 1.13, 8.34], [9.59, 8.31, 2.74], [2.42, 9.77, 4.61]], "O": [[6.6, 8.69, 6.23], [10.09, 0.67, 9.32], [0.71, 1.22, 1.29], [9.95, 5.79, 9.68], [3.84, 0.19, 3.41], [3.09, 6.08, 5.2], [7.51, 1.34, 10.29], [1.82, 4.75, 8.56], [7.68, 4.46, 7.76], [5.14, 5.99, 1.03], [2.51, 10.02, 8.82], [9.25, 9.8, 6.59], [6.11, 0.78, 4.8], [5.61, 2.32, 7.01], [2.36, 4.0, 6.28], [8.3, 7.22, 3.77], [7.02, 5.61, 9.79], [6.02, 0.31, 1.75], [1.03, 8.39, 1.6], [0.92, 0.92, 4.39], [4.27, 8.58, 5.46], [7.3, 5.2, 2.46], [8.11, 3.68, 0.45], [0.46, 8.75, 4.33], [8.89, 1.77, 5.08], [7.57, 9.6, 8.74], [8.16, 1.84, 7.57], [7.23, 7.66, 1.21], [3.18, 10.13, 0.91], [2.31, 6.13, 0.62], [1.78, 9.55, 6.53], [7.5, 2.31, 2.73], [0.48, 3.89, 1.17], [5.55, 6.14, 4.01], [1.58, 3.4, 3.93], [5.44, 3.4, 1.27], [7.29, 3.99, 5.08], [2.6, 2.3, 8.29], [0.65, 8.4, 9.11], [8.83, 7.17, 7.45], [5.17, 8.81, 0.24], [5.97, 7.23, 8.45], [3.14, 7.97, 3.07], [1.23, 6.84, 7.22], [4.59, 4.57, 8.7], [3.53, 7.6, 7.86], [2.96, 3.65, 0.36], [5.7, 8.48, 3.24], [3.36, 1.0, 5.83], [8.55, 9.94, 3.73], [10.02, 3.82, 6.29], [9.19, 9.54, 1.13], [9.61, 3.91, 3.68], [10.05, 3.33, 8.98], [4.85, 1.55, 9.7], [4.54, 3.47, 4.66], [2.96, 5.06, 2.81], [5.27, 5.58, 6.58], [5.02, 9.93, 8.05], [0.7, 1.64, 6.91], [0.54, 6.28, 2.95]], "Sr": [[2.77, 2.03, 2.18], [9.99, 6.25, 5.38]]}}, "density": {"method": "The volume that VASP's r²SCAN+rVV10 gave after the learned potential's quench.", "known_error": "It was 4% from the measured density (root mean square) in 45 oxide glasses and dense films.", "g_per_cm3": 4.85}, "thermal_conductivity": {"method": "Calculated by the harmonic theory of Allen and Feldman, in r²SCAN+rVV10 without spin, by our plane-wave PAW DFT code. That relaxed the cell's atoms again at its volume, to 0.003 eV/Å, and found its force constants by perturbation theory, at 500 eV and Γ. They were interpolated to 4×4×4 wavevectors, with the long-ranged forces of the Born charges. A mode's diffusivity sums its couplings to the others by the heat flux, and we gave that sum's delta function a Gaussian's standard deviation of 1.4 meV, which is four spacings of the lower half of the modes. The modes have Bose–Einstein statistics, and the structure is frozen at every temperature. Anharmonicity, the long free paths of sound waves, any electrons' heat and a film's interfaces are left out.", "known_error": "It usually reads low, and it failed its check on films. For about 55 bulk oxide glasses at room temperature, it gave a median 0.8 of the measured value, and 0.65 to 1.1 for eight in ten. About a quarter of those were measured as diffusivities, which we multiplied by our own heat capacities. For 19 oxide and nitride films the median was 0.8 too, but that range was 0.5 to 1.6, and it predicted the changes between one laboratory's films no better than assuming none. In–Zn and In–Ga–Zn oxides read 0.45 to 0.75, and no oxide of Hf or Zr could be checked. Other temperatures are nearly unchecked, and the cold values can be much lower still, as Si₃N₄'s was at 100 K.", "cautions": ["Some of these results are doubtful; see the notes after them."], "at_300_k_w_per_m_k": 1.21, "along_x_y_and_z_at_300_k_w_per_m_k": [1.18, 1.26, 1.18], "by_temperature_w_per_m_k": {"100 K": 0.484, "150 K": 0.739, "200 K": 0.941, "250 K": 1.09, "300 K": 1.21, "400 K": 1.35, "500 K": 1.44, "600 K": 1.49}, "notes_on_the_results": {"cautions": ["In this cell, some interpolated modes away from Γ are imaginary, and are left out."]}}, "dielectric_response": {"method": "Perturbation theory in r²SCAN+rVV10 by our DFT code, on a shifted 2×2×2 mesh, with the ions' part from the harmonic modes at Γ. One soft mode can dominate that part in a cell.", "known_error": "These weren't themselves checked against measurements. In 356 oxide cells both constants were a median 2% above those of a method in VASP, whose static constant erred by about 25% against measured oxides. That one was 1.6 to 1.8 times too high for five of nine films with much La or Zr, and only 0.4 to 0.6 of the four highest measured constants, those of Nb₂O₅, SrTa₂O₆, LaLuO₃ and a bismuth borate.", "electronic_dielectric_constant": 3.2, "static_dielectric_constant": 12.3, "mean_born_charges_e": {"Al": 2.85, "Hf": 4.49, "O": -2.0, "Sr": 2.56}}, "run_times": ["r²SCAN+rVV10 relaxation, perturbation theory with a field and Allen–Feldman sums in our DFT code (100 atoms): 424 s on 16 vCPUs (AMD EPYC)."]}